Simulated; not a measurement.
{"formula": "Y3Al2", "space_group": "P4/mbm", "property": "plasma frequency and Fermi velocity", "method": {"name": "r²SCAN", "program": "The DFT code and BoltzTraP2 26.3.1", "known_error": "In our tests on 28 metals, its plasma frequencies missed the measured ones by 13% in the median and were mostly too high, most of all in the magnets Fe and FeSn, at 1.7 and 2.6 times the measured."}, "notes": ["BoltzTraP2 interpolated the bands from 532 irreducible k-points. The sums over the Fermi surface are at 300 K, without spin–orbit coupling. The plasma frequency is Drude's, unscreened. All electrons are taken to have one mean free path λ, which isn't calculated. Correlations that make electrons heavier are left out."], "caution": "The crystal's structure or ground state is in some doubt; see the notes after the results.", "values": {"plasma_frequency_eV": 2.32, "rms_fermi_velocity_1e5_m_per_s": 2.68, "resistivity_times_mean_free_path_1e-16_ohm_m2": 26.5, "lowest_plasma_frequency_eV": 2.11, "highest_plasma_frequency_eV": 2.69, "resistivity_times_mean_free_path_along_best_axis_1e-16_ohm_m2": 18.9, "resistivity_times_mean_free_path_along_worst_axis_1e-16_ohm_m2": 33.2}, "structure": {"cell": {"a": 7.95, "c": 4.251}, "sites": [["Y", "2a", 0, 0, 0], ["Y", "4h", 0.1762, 0.6762, 0.5], ["Al", "4g", 0.3818, 0.8818, 0]], "relaxed_in": "r²SCAN", "starting_structure": "a calculated one from the Alexandria database"}, "ground_state": {"method": "r²SCAN", "program": "dft", "energy_above_hull_meV_per_atom": 28, "magnetic_order": "none"}, "notes_on_the_results": {"notes": ["The plasma frequency is 2.11 eV in the ab plane and 2.69 along c, with a root mean square of 2.32. On their own k-mesh, these sums have 0.77 states per eV and atom at the Fermi level.", "The resistivity times λ is 33.2 × 10⁻¹⁶ Ω m² in the ab plane and 18.9 along c, with a harmonic mean of 26.5.", "The remaining notes are on the crystal's structure and ground state.", "The crystal lies 28 meV per atom above another structure of this formula, one built by analogy with a form of Y₃Ga₂, in space group I4/mcm.", "Another structure of this formula, one from the Materials Project in space group P4_2/mnm, lies 25 meV per atom below the crystal."]}, "run_times": {"this_property": ["r²SCAN single point with band energies (10 atoms, 160 k-points, bands at 42 k-points): 20 s on 4 vCPUs (Intel Xeon).", "r²SCAN single point with band energies, 6 runs (10 atoms, 160 k-points): from 6 s (bands at 210 k-points) to 18 s (bands at 320 k-points) on 16 vCPUs, summing to 75 s.", "BoltzTraP2, band interpolation and Boltzmann transport, 4 runs (10 atoms, 12 bands): from 4 s (42 irreducible k-points) to 6 s (532 irreducible k-points) on 4 vCPUs (AMD EPYC), summing to 19 s.", "Together these used 23 vCPU-minutes."]}}